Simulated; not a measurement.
{"title": "Diffusion of K through Mo₂C, by Mo vacancies", "series": ["Guests in Mo₂C, on the Mo site", "K in conducting carbides, on a metal's site"], "method": "Plane-wave PAW DFT in our DFT code, in a neutral periodic cell of the ideal crystal, of fixed size, at 0 K, with no zero-point energy or spin–orbit coupling. The learned potentials PET-MAD-S 1.6 and PET-OMat-S 1.0 proposed starting structures, and give none of the values. r²SCAN relaxed them with quicker settings: a 2×2×2 k-mesh, a smearing of 0.2 eV, coarser grids, larger cores for a host's late metals, and plane waves that fade out around 390 eV. r²SCAN's energies are single points at those structures, on a 6×6×5 mesh (interpolated from a coarser one) with that cutoff at 450 eV and a search for lower electronic and magnetic states, and are extrapolated from a smearing of 0.1 eV to none. PBEsol, RPBE and optB86b-vdW gave single points on the coarse mesh, with spin only where r²SCAN has moments and with those structures stretched to each one's own lattice, and take r²SCAN's correction for the mesh.", "search": "As the barrier was high, each potential led a search of its own. In the one that is kept, the potential found 54 forms and tried 194 paths between them. Over both, r²SCAN made 51 relaxations, screened the saddles that could matter by single points, and made 50 climbing-image elastic bands, from bent starts. No saddle's vibrations were calculated. The search allows one vacancy, within 5.6 Å of the guest, and at most one host atom on a wrong site, so it leaves out clusters of vacancies. This is diffusion through the perfect lattice, while in a real film grain boundaries are often much faster.", "definitions": "The migration barrier is the highest saddle of the lowest path found on which the guest can travel without end, over the defect's lowest form. The pair has to travel as a whole, so the vacancy must also get round the guest, or leave it and come back. A binding energy is positive where the two attract. The activation energies are the highest saddle over the lone guest on its site, with and without the cost of making the vacancy, and hold at low temperature while few guests are paired. But where a vacancy costs less than the binding energy, most guests on these sites are paired in equilibrium, so the one with equilibrium vacancies counts from the pair, and equals the migration barrier. Clusters aren't allowed for. A guest that prefers another sort of site has to pay that difference too. A removed host atom goes to a reservoir at either of two limits. Each is where the host meets that pure element (body-centred cubic Mo; diamond) or, if that comes first, where the other element's vacancies cost nothing. Each method has its own limits, which are named as in r²SCAN. These are outer bounds, which ignore antisites, the host's other compounds and any that the guest would form. A relaxation volume is by how much the defect would swell the crystal at a fixed shape (which the bulk modulus also assumes), and directions are on the conventional cell's three axes.", "known_errors": "Against measurements, the main method's activation energies with equilibrium vacancies, taken at a pure element's chemical potential or midway between the two and not at these records' narrower limits, were 51% off on average (2.25 eV, and at worst 101% too high, for Mo in MoSi₂) for 10 cases in TiC, ZrC, NbC, NiAl, MoSi₂, TiSi₂, CoSi₂ and TiN, and 9 were too high. That misses our mark for the values. The other functionals erred alike. The cell's size and the search's limits explain a part. The rest, which wasn't tested, is probably that real samples are off stoichiometry, and diffuse by clusters of defects or along boundaries. So diffusion in a real film may be many decades faster. The barrier wasn't checked apart from the other terms. In tests, a final mesh 1.6 times as dense moved 9 barriers by 0.01 eV on average (0.4% of their size, and 0.03 eV at most), and 21 vacancies' formation energies by 0.03 eV on average (1.4% of their size, and 0.13 eV at most). Cells of twice the size moved 14 barriers by 0.09 eV on average (3.0% of their size, and 0.39 eV at most), and 12 vacancies' formation energies by 0.07 eV on average (2.3% of their size, and 0.29 eV at most). VASP in our DFT code's place moved 7 barriers by 0.01 eV on average (0.3% of their size, and 0.02 eV at most), and 4 vacancies' formation energies by 0.01 eV on average (0.3% of their size, and 0.02 eV at most). The search can miss a lower path or form. Of 53 routes that a test searched again, twice as hard and with other potentials, 4 ended with a saddle or a resting form over 0.1 eV lower, and 2 with one that much higher, by up to 23% of the barrier. Binding energies are less sure in proportion. The denser mesh moved 7 of them by 0.03 eV on average (9% of their size, and 0.06 eV at most), and the larger cells moved 10 by 0.04 eV (10%, and 0.14 eV at most).", "host": {"name": "Mo₂C", "structure": "anti-α-PbO₂ type", "space_group": "Pbcn (60)", "r²SCAN lattice constants, Å": [4.725, 6.052, 5.209], "r²SCAN bulk modulus, GPa": 308, "supercell": "144 sites, at least 12.05 Å from their images", "formation energy, eV per atom": {"r²SCAN": -0.17, "PBEsol": -0.2, "RPBE": -0.18, "optB86b-vdW": -0.19}, "r²SCAN mean Bader charges, e": {"Mo": 0.8, "C": -1.61}, "r²SCAN chemical potentials, in eV from the pure elements'": {"Mo-rich": {"Mo": 0.0, "C": -0.51}, "C-rich": {"Mo": -0.25, "C": 0.0}}}, "values": {"migration barrier, eV": {"r²SCAN": 4.58, "PBEsol": 4.75, "RPBE": 4.44, "optB86b-vdW": 4.59}, "vacancy's formation energy, eV": {"against pure Mo": {"r²SCAN": 2.52, "PBEsol": 2.93, "RPBE": 2.46, "optB86b-vdW": 2.77}, "Mo-rich": {"r²SCAN": 2.52, "PBEsol": 2.93, "RPBE": 2.46, "optB86b-vdW": 2.77}, "C-rich": {"r²SCAN": 2.27, "PBEsol": 2.63, "RPBE": 2.19, "optB86b-vdW": 2.49}}, "activation energy with equilibrium vacancies, eV": {"Mo-rich": {"r²SCAN": 4.58, "PBEsol": 5.21, "RPBE": 4.54, "optB86b-vdW": 4.92}, "C-rich": {"r²SCAN": 4.58, "PBEsol": 4.91, "RPBE": 4.44, "optB86b-vdW": 4.64}}, "binding energy of the lowest pair, eV": {"r²SCAN": 2.53, "PBEsol": 2.46, "RPBE": 2.36, "optB86b-vdW": 2.44}, "activation energy at a fixed concentration of vacancies, eV": {"r²SCAN": 2.06, "PBEsol": 2.29, "RPBE": 2.08, "optB86b-vdW": 2.15}, "r²SCAN binding energy of a pair 5.15 Å apart, partly with the quicker settings, eV": -0.07, "the path's highest hop that moves the guest": {"in which": "an atom of Mo moves 2.7 Å", "its top over the lowest pair, eV": {"r²SCAN": 4.4, "PBEsol": 4.48, "RPBE": 4.22, "optB86b-vdW": 4.35}}, "directions": "That barrier is for travel along [0 0 1] or any equivalent. A vacancy that goes further than 5.6 Å from the guest wasn't tried, and might open more directions at that barrier.", "migration barrier in all three dimensions (an upper bound), eV": {"r²SCAN": 4.68, "PBEsol": 4.8, "RPBE": 4.53, "optB86b-vdW": 4.63}, "agreement": "r²SCAN, PBEsol, RPBE and optB86b-vdW put the migration barrier from 4.44 to 4.75 eV, a spread of 7% of r²SCAN's value."}, "rates": {"about": "Each is log₁₀ of a rate in s⁻¹, as ν exp(−E/kT) with that functional's energy. ν is 3.9 THz, the frequency in a sine-shaped well of the limiting hop's r²SCAN height, length and mass. That leaves out the entropy and the number of equivalent hops, which can add two or more decades, and an error of 0.1 eV is 0.75 decades at 400 °C.", "one pair's passages over the highest saddle": {"100 °C": {"r²SCAN": -49.3, "PBEsol": -51.5, "RPBE": -47.4, "optB86b-vdW": -49.4}, "400 °C": {"r²SCAN": -21.7, "PBEsol": -23.0, "RPBE": -20.7, "optB86b-vdW": -21.7}, "800 °C": {"r²SCAN": -8.9, "PBEsol": -9.7, "RPBE": -8.3, "optB86b-vdW": -8.9}}}, "the lowest form, in r²SCAN": {"form": "The guest lies off the sites, 1.43 Å from the nearest. Empty sites: Mo (1.4 Å from the guest), Mo (1.4 Å from the guest).", "guest's nearest atoms' distances, Å": {"C": [2.63, 2.63, 2.76, 2.76, 2.76, 2.76], "Mo": [2.73, 2.73, 2.83, 2.83, 3.35, 3.35]}, "guest's Bader charge, e": 0.62, "guest's Bader volume, Å³": 13.4, "guest's moment, μB": 0.0, "relaxation volume, Å³": 1.6, "atoms around the guest (x y z from it, Å)": "C 0.08 -2.28 -1.30; C -0.07 2.29 1.31; Mo 1.22 -0.79 -2.31; Mo -1.22 0.79 2.32; C -2.31 -0.72 1.34; C -2.31 0.79 -1.29; C 2.31 0.72 -1.34; C 2.32 -0.79 1.29; Mo -1.33 2.47 -0.35; Mo 1.34 -2.47 0.35; Mo -1.20 0.78 -3.03; Mo 1.21 -0.78 3.03; Mo -1.25 -2.29 2.23; Mo 1.25 2.29 -2.23"}, "the highest saddle, in r²SCAN": {"on a hop in which": "an atom of Mo moves 2.9 Å", "that atom's nearest atoms' distances, Å": {"C": [2.07, 2.09, 2.68], "Mo": [2.53, 2.63]}, "guest's nearest atoms' distances, Å": {"C": [2.38, 2.48, 2.48, 2.97], "Mo": [2.69, 2.92, 2.97, 2.98, 3.06]}, "guest's Bader charge, e": 0.57, "guest's Bader volume, Å³": 13.1, "guest's moment, μB": 0.0, "relaxation volume, Å³": 7.8, "atoms around the guest (x y z from it, Å)": "C -1.89 -0.40 1.40; C 0.79 -1.94 -1.32; C -1.73 1.22 -1.29; Mo 2.18 1.46 0.57; Mo 2.03 -2.07 0.35; C 0.58 2.66 1.19; Mo -0.62 2.86 -0.49; Mo 1.88 -0.39 -2.28; Mo -0.65 -1.93 2.28; Mo -2.93 1.03 0.43; Mo -0.54 1.19 -3.02; C 3.03 -0.37 1.27; Mo 0.23 1.59 2.93; Mo -0.48 -3.37 -0.42; Mo -2.84 -1.93 0.43; C 3.02 1.11 -1.31"}, "path": {"about": "Energies here are r²SCAN's with the quicker settings, over form A, which is the lowest with the final ones. These hops can be repeated without end, and each round advances the guest by 2.6 Å along [0 0 1] on average.", "forms": {"A": {"energy, eV": 0.0, "form": "The guest lies off the sites, 1.43 Å from the nearest. Empty sites: Mo (1.4 Å from the guest), Mo (1.4 Å from the guest)."}, "B": {"energy, eV": 2.59, "form": "The guest is on a site of Mo, 0.34 Å from its centre. Empty site: Mo (4.9 Å from the guest)."}, "C": {"energy, eV": 2.0, "form": "The guest lies off the sites, 0.83 Å from the nearest. Empty sites: Mo (0.8 Å from the guest), Mo (2.3 Å from the guest)."}, "D": {"energy, eV": 2.24, "form": "The guest is on a site of Mo, 0.53 Å from its centre. Empty site: Mo (2.6 Å from the guest)."}, "E": {"energy, eV": 2.61, "form": "The guest is on a site of Mo, 0.33 Å from its centre. Empty site: Mo (5.1 Å from the guest)."}, "F": {"energy, eV": 2.83, "form": "The guest is on a site of Mo, 0.43 Å from its centre. Empty or shared sites: C (1.7 Å from the guest), Mo (5.0 Å from the guest). An atom of C (3.3 Å from the guest) lies off the sites, 2.04 Å from an atom of Mo."}, "G": {"energy, eV": 1.05, "form": "The guest lies off the sites, 1.21 Å from the nearest. Empty or shared sites: Mo (1.2 Å from the guest), C (1.5 Å from the guest), Mo (1.7 Å from the guest). An atom of C (2.8 Å from the guest) lies off the sites, 2.02 Å from an atom of Mo."}, "H": {"energy, eV": 1.77, "form": "The guest lies off the sites, 0.81 Å from the nearest. Empty sites: Mo (0.8 Å from the guest), Mo (2.3 Å from the guest)."}}, "hops": [{"from": "A", "to": "B", "in which": "an atom of Mo moves 2.83 Å and the guest moves 1.1 Å", "top, eV": 3.68}, {"from": "B", "to": "C", "in which": "an atom of Mo moves 2.9 Å", "top, eV": 4.53}, {"from": "C", "to": "D", "in which": "the guest moves 1.86 Å", "top, eV": 2.32}, {"from": "D", "to": "E", "in which": "an atom of Mo moves 2.88 Å", "top, eV": 4.52}, {"from": "E", "to": "F", "in which": "an atom of C moves 1.98 Å", "top, eV": 3.85}, {"from": "F", "to": "G", "in which": "an atom of Mo moves 2.7 Å", "top, eV": 4.41}, {"from": "G", "to": "H", "in which": "an atom of C moves 2.28 Å and the guest moves 1.12 Å", "top, eV": 3.2}, {"from": "H", "to": "H", "in which": "the guest moves 1.62 Å", "top, eV": 1.91}, {"from": "H", "to": "G", "in which": "an atom of C moves 2.28 Å and the guest moves 1.12 Å", "top, eV": 3.2}, {"from": "G", "to": "F", "in which": "an atom of Mo moves 2.7 Å", "top, eV": 4.41}, {"from": "F", "to": "E", "in which": "an atom of C moves 1.98 Å", "top, eV": 3.85}, {"from": "E", "to": "D", "in which": "an atom of Mo moves 2.88 Å", "top, eV": 4.52}, {"from": "D", "to": "C", "in which": "the guest moves 1.86 Å", "top, eV": 2.32}, {"from": "C", "to": "B", "in which": "an atom of Mo moves 2.9 Å", "top, eV": 4.53}, {"from": "B", "to": "A", "in which": "an atom of Mo moves 2.83 Å and the guest moves 1.1 Å", "top, eV": 3.68}]}, "run_times": ["r²SCAN relaxation of the perfect supercell, in our DFT code (144 atoms): 133 s on 16 vCPUs (AMD EPYC).", "r²SCAN single points at the full cutoff, on the fine mesh with a search for lower electronic states, and on the coarse mesh, in our DFT code, 2 runs (143 to 144 atoms): 696 to 727 s each on 32 vCPUs (AMD EPYC).", "single points in PBEsol, RPBE, optB86b-vdW, in our DFT code, 2 runs (143 to 144 atoms): 348 to 395 s each on 8 vCPUs (AMD EPYC).", "relaxations of a reference crystal or molecule in each functional, in our DFT code, 8 runs (1 to 12 atoms): 5 to 66 s each on 8 vCPUs (AMD EPYC, Intel Xeon).", "a search for forms and paths with the learned potential PET-OMat-S 1.0, which only proposes structures (143 atoms): 960 s on 8 vCPUs (AMD EPYC).", "a stretch of the search for the lowest path, which is many r²SCAN relaxations and elastic bands, in our DFT code, 2 runs (143 atoms): 582 to 810 s each on one H100.", "a search for forms and paths with the learned potential PET-MAD-S 1.6, which only proposes structures (143 atoms): 1,757 s on 8 vCPUs (Intel Xeon).", "r²SCAN single points at the full cutoff, on the fine mesh with a search for lower electronic states, and on the coarse mesh, in our DFT code, 7 runs (143 to 144 atoms): 41 to 60 s each on one H100.", "single points in PBEsol, RPBE, optB86b-vdW, in our DFT code, 2 runs (143 to 144 atoms): 13 to 83 s each on one H100.", "a search for single sites' forms with the learned potential PET-OMat-S 1.0, which only proposes structures, 2 runs (143 to 144 atoms): 55 to 343 s each on 4 vCPUs (AMD EPYC, Intel Xeon).", "r²SCAN relaxations of one site, in our DFT code, 2 runs (143 to 144 atoms): 221 to 1,645 s each on 8 vCPUs (AMD EPYC, AMD EPYC 9755)."]}